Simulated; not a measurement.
{"formula": "K2TaCl6", "space_group": "Fm-3m", "property": "relaxed structure and formation energy", "method": {"name": "r²SCAN+rVV10", "program": "dft", "known_error": "On compounds with a large volume per atom in our tests, it missed measured formation enthalpies by 0.06 eV per atom and volumes by 1.7% on average. Its competing phases and elements may have used one too. Put on one zero, their energies agreed within 0.13 meV per atom in nine of ten, but about one magnetic run in fifty ended in another state."}, "notes": ["A learned potential took the relaxation's first steps, and DFT finished it. No distortion of lower symmetry was looked for, except any that an order of spins or orbitals brings, so the crystal may be unstable against one.", "The values with spin–orbit coupling rest on a further run, with no atom moved and the spins started along c. All the others leave it out.", "The hull is built from a list of measured and predicted phases of these elements, in the same method. Most of those were relaxed by a learned potential and then loosely by DFT, which in a few left the potential's cell as it was.", "In our tests the cohesive energies of 22 transition metals missed by 0.4 eV per atom on average, and a compound carries its elements' errors in proportion.", "The formation energy is relative to bcc K, bcc Ta and Cl₂ molecules.", "A real form can lie above another if it is made at high pressure or temperature. DFT can also misrank two forms, as r²SCAN puts rutile above anatase, and hcp Co above bcc.", "Without a U, the gap in r²SCAN+rVV10 of a compound with moments on an open d shell can be several times too narrow.", "The magnetic orders were compared without spin–orbit coupling, which is strong on Ta, and can change which is lowest.", "r²SCAN+rVV10 can choose the wrong magnetic order, or give one to a crystal that really has none."], "caution": "Some of these results are doubtful; see the notes after them.", "structure": {"cell": {"a": 9.799}, "sites": [["K", "8c", 0.25, 0.25, 0.25], ["Ta", "4a", 0, 0, 0], ["Cl", "24e", 0.2454, 0, 0]], "relaxed_in": "r²SCAN+rVV10", "before_relaxation": {"source": "a measured one from the Crystallography Open Database", "space_group": "Fm-3m", "cell": {"a": 9.993}, "sites": [["K", "8c", 0.25, 0.25, 0.25], ["Ta", "4a", 0, 0, 0], ["Cl", "24e", 0.2399, 0, 0]]}}, "values": {"formation_energy_eV_per_atom": -1.952, "energy_above_hull_meV_per_atom": 7, "cohesive_energy_eV_per_atom": 3.96, "band_gap_eV": 0.2, "gap_is_direct": false, "least_direct_gap_eV": 0.46, "density_g_per_cm3": 3.33, "volume_Å3_per_atom": 26.14, "magnetic_order": "ferromagnetic", "kind_of_order_is_decided_in_this_method": true, "net_moment_μB_per_formula_unit": 1.0, "formation_energy_with_spin_orbit_eV_per_atom": -1.952, "band_gap_with_spin_orbit_eV": 0.13, "dimensions_of_bonding": 3, "is_polar": false, "nearest_neighbours_Å": {"Ta–Cl": 2.4, "K–Cl": 3.46}, "neighbours": {"K": "12 Cl at 3.46 Å [KCl₁₂ cuboctahedron]", "Ta": "6 Cl at 2.40 Å [TaCl₆ octahedron]", "Cl": "1 Ta at 2.40 Å and 4 K at 3.46 Å"}, "lowest_mixture_of_other_formulas": [{"formula": "KTaCl6", "space_group": "C2/c", "share_of_atoms": 0.556, "formation_energy_eV_per_atom": -1.865, "structure_is_from": "the Materials Project"}, {"formula": "KCl", "space_group": "Fm-3m", "share_of_atoms": 0.25, "formation_energy_eV_per_atom": -2.288, "structure_is_from": "the Materials Project"}, {"formula": "K2Ta3Cl9", "space_group": "C2/m", "share_of_atoms": 0.194, "formation_energy_eV_per_atom": -1.806, "structure_is_from": "the Materials Project"}], "energy_above_that_mixture_meV_per_atom": 7}, "measured": ["Measured at an unlisted temperature: a = 9.993 Å (Jongen and Meyer, Acta Crystallographica E, 2004; COD 2203977). The relaxed volume is 5.7% smaller. In the measured cell, the relaxed fractional coordinates put every atom within 0.06 Å of its measured place.", "The measured enthalpy of formation is −1.939 eV per atom, at 298 K, from a table of recommended values, taken here to be of the form with space group Fm-3m (assessed by Wagman et al., NBS Technical Note 270-8, 1981).", "A measured enthalpy of formation is usually for about 298 K, and from the elements in their standard states. It includes zero-point motion and the heat that the compound and its elements take up from 0 K, which a calculated formation energy leaves out.", "Measured on K2TaCl6 (phase not stated): density 3.017 g/cm³.", "Measured: formation enthalpy -1684 kJ/mol (powder, 298.15 K, National Bureau of Standards evaluation of thermochemical measurements).", "Measured: volume 27.72 Å³/atom (293 K, diffraction)."], "notes_on_the_results": {"notes": ["Its volume ends 6% smaller than in the measured structure from which it began, which is beyond the usual error.", "Another structure of this formula, one built by analogy with a form of K₂NbCl₆, in space group P4/mnc, lies 6 meV per atom below the crystal. That structure has a formation energy of −1.957 eV per atom and 26.2 Å³ per atom, and is listed with 18 atoms in its primitive cell. On its own mesh of k-points, that structure's gap is 0.4 eV in r²SCAN+rVV10 (a full calculation may find another magnetic order, and a gap that differs by about 1 eV).", "The relaxed crystal is itself among the listed phases, one from the Materials Project, and the Materials Project or the COD lists a sample in its space group.", "A distortion to a lower symmetry strains the crystal by up to 1.4% and shifts atoms by up to 0.01 Å, which is averaged out in the structure that is given.", "The band gap is indirect, from a point near k = (0.94, 0.5, 0.05) to Γ. Both edges of the gap belong to the majority spin. The least direct gap within one spin lies at a point near k = (0.59, 0.32, 0.32). Here k is in the reciprocal axes of the conventional cell."]}, "run_times": {"relaxation_and_ground_state": ["r²SCAN+rVV10 single point, 11 runs (9 atoms): from 7 s (5×5×5 k-mesh, light settings) to 15 s (7×7×7 k-mesh, spin-polarised) on 4 vCPUs (AMD EPYC), summing to 2.0 min.", "r²SCAN+rVV10 single point, 7 runs (18 atoms, spin-polarised): from 5 s (64 k-points, light settings) to 14 s (96 k-points) on 16 vCPUs (AMD EPYC), summing to 72 s.", "r²SCAN+rVV10 relaxation, 4 runs (spin-polarised): from 7 s (9 atoms, 243 k-points, 2 steps) to 16 s (18 atoms, 96 k-points, 5 steps) on 16 vCPUs (AMD EPYC), summing to 44 s.", "r²SCAN+rVV10 single point with band energies, 3 runs (9 atoms, 243 k-points, spin-polarised): from 10 s (bands at 22 k-points) to 14 s (bands at 66 k-points) on 16 vCPUs (AMD EPYC), summing to 34 s.", "r²SCAN+rVV10 single point with band energies (9 atoms, 4×4×4 k-mesh, bands at 15 k-points, spin-polarised): 20 s on 4 vCPUs (AMD EPYC).", "r²SCAN+rVV10+SOC single point with band energies (9 atoms, 4×4×4 k-mesh, bands at 15 k-points): 63 s on 16 vCPUs (AMD EPYC).", "Together these used 66 vCPU-minutes."]}}